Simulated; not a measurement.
{"formula": "La3Ni2Si3", "space_group": "Cmcm", "property": "electric field gradients and quadrupole couplings", "method": {"name": "r²SCAN", "program": "our DFT code", "known_error": "In our tests on 74 crystals, 83 quadrupole couplings of various elements lay typically 10% from the measured ones, and within 25% four times in five, though small ones can be far off."}, "notes": ["The gradients are for atoms at rest. Vzz is the tensor's principal value of largest size. A coupling is the size of eQVzz/h, for the isotope's tabulated quadrupole moment Q (Stone, IAEA, INDC(NDS)-0833, 2021). A site's number counts its element's sites in the structure's order.", "The gradient at Ni is less sure than the known error says. In our repeats of gradients over 0.3 × 10²¹ V/m² that passed our other checks, our DFT code's and VASP's sizes differed by over a quarter at 17 of 48 sites of Ni and 12 of 44 of Ir, against 4% of all others."], "caution": "Some of these results are doubtful; see the notes after them.", "values": {"sites": {"La1": {"Vzz_1e21_V_per_m2": -7.22, "asymmetry": 0.3, "Vzz_axis": "along c (towards a neighbouring Si)", "isotope": "139La", "quadrupole_coupling_size_MHz": 35.9, "highest_NQR_line_MHz": 7.63}, "La2": {"Vzz_1e21_V_per_m2": 12.6, "asymmetry": 0.29, "Vzz_axis": "along c", "isotope": "139La", "quadrupole_coupling_size_MHz": 62.6, "highest_NQR_line_MHz": 13.3}, "Ni": {"Vzz_1e21_V_per_m2": 1.01, "asymmetry": 0.49, "isotope": "61Ni", "quadrupole_coupling_size_MHz": 3.94, "highest_NQR_line_MHz": 2.05}, "Si1": {"Vzz_1e21_V_per_m2": -0.37, "asymmetry": 0.53}, "Si2": {"Vzz_1e21_V_per_m2": 3.39, "asymmetry": 0.83}}}, "structure": {"cell": {"a": 4.073, "b": 11.52, "c": 14.428}, "sites": [["La", "4c", 0, 0.1391, 0.25], ["La", "8f", 0, 0.4309, 0.1019], ["Ni", "8f", 0, 0.2724, 0.605], ["Si", "4c", 0, 0.8363, 0.25], ["Si", "8f", 0, 0.1734, 0.0389]], "relaxed_in": "r²SCAN", "starting_structure": "a calculated one from the Alexandria database"}, "ground_state": {"method": "r²SCAN", "program": "our DFT code", "energy_above_hull_meV_per_atom": 53, "magnetic_order": "none"}, "notes_on_the_results": {"notes": ["At Ni, Si1 and Si2, a coarser mesh of k-points may change the gradient by up to a quarter, or by 0.04 × 10²¹ V/m² where it is small.", "Where the asymmetry is near 1, Vzz's sign and axis say little.", "The remaining notes are on the crystal's structure and ground state.", "Another structure of this formula, one from Alexandria in space group Cmcm too but with its atoms arranged differently, lies 21 meV per atom below the crystal."]}, "run_times": {"this_property": ["Our DFT code, r²SCAN single point with electric field gradients, 2 runs (16 atoms): 21 s (288 k-points) and 31 s (576 k-points) on 16 vCPUs (Intel Xeon)."]}}